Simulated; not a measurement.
{"formula": "Ba2PdCu3", "space_group": "Fmmm", "property": "relaxed structure and formation energy", "method": {"name": "r²SCAN", "program": "dft", "known_error": "On alloys and other crystals with few anions or none in our tests, it missed measured formation enthalpies by 0.05 eV per atom and volumes by 1.5% on average. Its competing phases and elements may have used any of our builds. Put on one zero, their energies agreed within 0.13 meV per atom in nine of ten, but about one magnetic run in fifty ended in another state."}, "notes": ["A learned potential took the relaxation's first steps, and DFT finished it. No distortion of lower symmetry was looked for, except any that an order of spins or orbitals brings, so the crystal may be unstable against one.", "The hull is built from a list of measured and predicted phases of these elements, in the same method. Most of those were relaxed by a learned potential and then loosely by DFT, which in a few left the potential's cell as it was.", "In our tests the cohesive energies of 22 transition metals missed by 0.4 eV per atom on average, and a compound carries its elements' errors in proportion.", "The states at the Fermi level are averaged over about 0.1 eV.", "A label such as Ba1 counts that element's sites, in the structure's order.", "The formation energy is relative to bcc Ba, fcc Pd (ferromagnetic in r²SCAN, unlike the real metal; the moments lower that metal by about 10 meV per Pd atom) and fcc Cu.", "Our list of phases has no other structure of this formula, so none was compared."], "structure": {"cell": {"a": 8.751, "b": 8.958, "c": 15.157}, "sites": [["Ba", "8f", 0.25, 0.25, 0.25], ["Ba", "8h", 0, 0.2468, 0], ["Pd", "8i", 0, 0, 0.1662], ["Cu", "8i", 0, 0, 0.3365], ["Cu", "16n", 0.2444, 0, 0.4183]], "relaxed_in": "r²SCAN", "before_relaxation": {"source": "a calculated one from the Alexandria database", "space_group": "Fmmm", "cell": {"a": 8.884, "b": 9.021, "c": 15.338}, "sites": [["Ba", "8f", 0.25, 0.25, 0.25], ["Ba", "8h", 0, 0.2465, 0], ["Pd", "8i", 0, 0, 0.166], ["Cu", "8i", 0, 0, 0.3361], ["Cu", "16n", 0.2446, 0, 0.4182]]}}, "values": {"formation_energy_eV_per_atom": -0.169, "energy_above_hull_meV_per_atom": 57, "cohesive_energy_eV_per_atom": 3.48, "band_gap_eV": 0.0, "states_at_fermi_level_per_eV_per_atom": 0.39, "unenhanced_sommerfeld_coefficient_mJ_per_K2_per_mol_of_atoms": 0.92, "density_g_per_cm3": 6.39, "volume_Å3_per_atom": 24.76, "magnetic_order": "none", "dimensions_of_bonding": 3, "is_polar": false, "nearest_neighbours_Å": {"Cu–Cu": 2.47, "Pd–Cu": 2.58, "Ba–Pd": 3.35}, "neighbours": {"Ba1": "4 Pd at 3.38 Å and 8 Cu (4 at 3.39 and 4 at 3.40 Å)", "Ba2": "2 Pd at 3.35 Å and 10 Cu (4 at 3.35, 2 at 3.36 and 4 at 3.38 Å)", "Pd": "3 Cu at 2.58 Å and 6 Ba (2 at 3.35 and 4 at 3.38 Å)", "Cu1": "2 Cu at 2.47 Å, 1 Pd at 2.58 Å and 6 Ba (2 at 3.36 and 4 at 3.39 Å)", "Cu2": "2 Cu at 2.47 and 2.48 Å, 1 Pd at 2.58 Å and 6 Ba (2 at 3.35, 2 at 3.38 and 2 at 3.40 Å)"}, "lowest_mixture_of_other_formulas": [{"formula": "Ba2Pd", "space_group": "R3m", "share_of_atoms": 0.5, "formation_energy_eV_per_atom": -0.452, "structure_is_from": "OQMD"}, {"formula": "Cu", "share_of_atoms": 0.5}], "energy_above_that_mixture_meV_per_atom": 57}, "notes_on_the_results": {"notes": ["No lower state came from starting with parallel spins."]}, "run_times": {"relaxation_and_ground_state": ["The learned potential PET-MAD, first guess at the structure, which DFT may not use (12 atoms): 14 s on 4 vCPUs (AMD EPYC).", "r²SCAN single point, 5 runs (12 atoms): from 8 s (128 k-points, light settings) to 30 s (128 k-points, spin-polarised, light settings) on 4 vCPUs, summing to 87 s.", "r²SCAN relaxation (12 atoms, 147 k-points, 5 steps): 20 s on 16 vCPUs (Intel Xeon).", "r²SCAN single point with band energies (12 atoms, 147 k-points, bands at 136 k-points): 16 s on 16 vCPUs (AMD EPYC).", "Together these used 16 vCPU-minutes."]}}